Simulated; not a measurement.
{"what": "The least recoil energy that knocks O off a surface, as in sputtering and in the ion step of plasma atomic layer etching", "surface": "bare Al(100), then modified (added O: 8 in the cell, or 6.3 per nm²)", "kick": "It's given to the O atom, along the outward normal.", "series": "Other records change the material, its ending, the modifier, its coverage, the kicked atoms or the angle.", "method": "Born–Oppenheimer molecular dynamics in plane-wave PAW DFT, with r²SCAN in VASP, a cutoff of 400 eV and no dipole correction. It has a shifted 2×2 mesh, Gaussian smearing of 0.2 eV, whose free energy it follows, and the PAW files Al and O.", "search": "The kicked atoms are given one common velocity, and the rest start still, at 0 K. Velocity Verlet moves them on VASP's forces, with no thermostat and a time step that keeps each move under about 0.1 Å. As bonds stretch, the electrons are solved again from spin-polarised starts, and a lower state is taken. A trial near the threshold then goes back to about where that state became the lower. The energy that it still gains is added to the outward motion of the kicked atoms and their ligands. A trial ends once the leading atom has turned back, or has come clear, with whatever it carries, by 2.5 Å more than the covalent radii's sum and at least 4 Å, or by 0.8 Å less once it's over the whole slab and pulled by under 0.2 eV/Å. One that does neither in 1.6 ps or 700 steps, or that nears the slab's next image, counts as not leaving. One that is clear counts as leaving if it has energy to spare. That is its kinetic energy along the normal, less the binding that remains and the numerical drift of the total energy, of which a hot molecule, or one with atoms that weren't kicked, is charged only its rise's share. The binding comes from the slab and the fragment calculated apart, each neutral and as it stands. Kicks are tried until one that takes it off and one that doesn't lie within 6%. That assumes that a stronger kick never does less, which can fail where the atom runs into others or can take them with it. Where that seemed likely, a weaker kick was tried too.", "limits": "This is one site and one direction, and counts only the first flight. What leaves is taken to be neutral, and the electrons stay in their lowest state that was found. Their total spin is free to change, which a real flight may be too quick for, and would then cost more. There are no vibrations, which would spread the threshold, and no spin–orbit coupling, which would lower it for a heavy open-shell atom. It isn't the ion energy at which sputtering begins, since an ion passes on only part of its energy, and that has to be turned outwards.", "check_against_measurements": "Three thresholds in r²SCAN were checked against electron-beam damage. A threshold's largest part is the energy to free an atom, which was checked by 24 elements' cohesive energies, without zero-point or spin–orbit terms. In r²SCAN those are a mean of 0.36 eV (6%) off, and the differences between elements 0.51 eV (25%), of which 94% have the right sign. The three thresholds meet the marks that were set beforehand, but those differences miss theirs, of 20%, so a comparison between elemental solids is rough. Its bonds to other elements weren't checked.", "slab": "Al₈₀O₈, over 127 Å². The slab was cut from the bulk crystal, with 5 atomic layers. The lowest 2 are held at the bulk's places. The modified layer is the lowest, in r²SCAN+rVV10 in our DFT code, of those that learned potentials proposed after 14,367 trial structures. A plasma leaves a layer that is less ordered, and often thicker. Its lattice is r²SCAN+rVV10's, from our DFT code. Its free atoms were relaxed in r²SCAN in VASP, to a largest force of 0.04 eV/Å.", "threshold_in_r²SCAN": {"eV": 10.6, "between_eV": [10.56, 11.14], "found": "where the spare energy vanishes, by interpolation", "the_O_leaves_just_above_it_as": "O", "ratio_to_the_frozen_removal_energy": 1.21}, "the_kicked_atoms": {"about": "In r²SCAN, before the kick. Bonds are judged by distance, up to 1.25 times the covalent radii's sum, but none is counted between a compound's cations, and only one for an H on a non-metal. Bader's charges scatter by about 0.1 e between like atoms.", "kicked_mass_Da": 16.0, "depth_of_the_O_under_the_highest_atom_Å": 0.0, "bonds_to_the_rest_Å": {"O–Al": [1.84, 1.86, 1.91]}, "Bader_charges_e": {"the_kicked_O": -1.72, "mean_of_the_atoms_that_hold_it": {"Al": 1.79}}}, "frozen_removal_energy": {"about": "The energy to take the kicked atoms far away with every atom frozen, theirs and the slab's, as single points on the r²SCAN structure. The slab and the free atoms are each neutral, and each the lowest that a few starting spins led to. The other methods start from r²SCAN's electronic states, and only rVV10 has long-range dispersion. Nothing relaxes, so it's more than a desorption energy.", "eV": {"r²SCAN": 8.77, "r²SCAN+rVV10": 8.84, "PBEsol": 8.93, "RPBE": 8.06}, "the_methods": "agree that it costs energy", "spread_eV": 0.87, "spread_%_of_r²SCAN's": 9.9, "moments_in_r²SCAN_μB": {"free O": 2, "the slab that is left": 0.01}}, "trials_in_r²SCAN": [{"kick_eV": 10.56, "outcome": "O comes clear, but would fall back", "after_fs": 104, "steps_calculated": 63, "highest_rise_Å": 4.45, "kinetic_energy_along_the_normal_eV": 0.29, "binding_that_remains_eV": 0.36, "spare_eV": -0.05, "drift_of_the_total_energy_%_of_the_kick": -0.2}, {"kick_eV": 11.14, "outcome": "O leaves", "after_fs": 71, "steps_calculated": 52, "highest_rise_Å": 4.25, "kinetic_energy_along_the_normal_eV": 1.25, "binding_that_remains_eV": 0.35, "spare_eV": 0.91, "gained_by_changes_of_spin_state_eV": 0.01, "drift_of_the_total_energy_%_of_the_kick": 0.0}, {"kick_eV": 12.58, "outcome": "O leaves", "after_fs": 48, "steps_calculated": 46, "highest_rise_Å": 3.83, "kinetic_energy_along_the_normal_eV": 3.02, "binding_that_remains_eV": 0.4, "spare_eV": 2.73, "gained_by_changes_of_spin_state_eV": 0.01, "drift_of_the_total_energy_%_of_the_kick": -0.8}], "the_slowest_flight_that_left": {"about": "In r²SCAN, after the kick of 11.14 eV. The rise, the kinetic energy and the pull are along the normal, for the centre of mass of the kicked atoms with any ligands that hung on them, less any that have broken away. Their moment is that within the PAW spheres, which hold only part of it.", "columns": ["fs", "rise_Å", "kinetic_energy_eV", "the_cell's_potential_energy_eV", "pull_back_eV_per_Å", "moment_μB"], "rows": [[4.72, 0.54, 9.98, 1.15, 4.02, 0.0], [9.95, 1.07, 7.27, 3.72, 5.63, 0.0], [15.13, 1.51, 4.95, 5.77, 4.44, 0.5], [22.81, 2.04, 3.18, 7.22, 2.43, 0.9], [32.21, 2.57, 2.23, 8.11, 1.26, 1.07], [41.24, 3.01, 1.76, 8.59, 0.84, 1.17], [53.33, 3.54, 1.46, 9.02, 0.41, 1.24], [66.39, 4.07, 1.29, 9.14, 0.21, 1.3]], "hardest_pull_eV_per_Å": 5.63, "at_a_rise_of_Å": 1.07, "as_O_comes_clear": {"angle_from_the_normal_deg": 10, "kinetic_energy_of_its_sideways_motion_eV": 0.04, "kinetic_energy_of_the_slab_eV": 0.7, "largest_move_of_an_atom_of_the_slab_Å": 0.71}}, "least_energy_of_a_particle_that_could_give_the_kick": {"about": "By the kinematics of one elastic head-on collision, from the r²SCAN threshold. They hold only for one direct hit from behind the atom, as by an electron that has crossed a thin foil, and aren't thresholds for a plasma's ions.", "an_ion_eV": {"He": 16.5, "Ne": 10.7, "Ar": 13.0, "Kr": 19.7, "Xe": 27.3}, "an_electron_keV": 72.1}, "tests_of_the_method": {"The frozen removal energy in r²SCAN on a Γ-centred 3×3 mesh": {"eV": 8.71, "difference_eV": -0.06, "difference_%": -0.7}}, "structure": {"about": "In Å, with atoms counted from 0.", "cell": [[11.281, 0.0, 0.0], [0.0, 11.281, 0.0], [0.0, 0.0, 23.0]], "symbols": ["Al", "Al", "Al", "Al", "Al", "Al", "Al", "Al", "Al", "Al", "Al", "Al", "Al", "Al", "Al", "Al", "Al", "Al", "Al", "Al", "Al", "Al", "Al", "Al", "Al", "Al", "Al", "Al", "Al", "Al", "Al", "Al", "Al", "Al", "Al", "Al", "Al", "Al", "Al", "Al", "Al", "Al", "Al", "Al", "Al", "Al", "Al", "Al", "Al", "Al", "Al", "Al", "Al", "Al", "Al", "Al", "Al", "Al", "Al", "Al", "Al", "Al", "Al", "O", "Al", "Al", "Al", "Al", "O", "O", "O", "Al", "Al", "Al", "Al", "Al", "Al", "Al", "O", "Al", "Al", "Al", "Al", "Al", "O", "Al", "O", "O"], "positions": [[1.41, 1.41, 2.0], [1.41, 4.23, 2.0], [1.41, 7.051, 2.0], [1.41, 9.871, 2.0], [4.23, 1.41, 2.0], [4.23, 4.23, 2.0], [4.23, 7.051, 2.0], [4.23, 9.871, 2.0], [7.051, 1.41, 2.0], [7.051, 4.23, 2.0], [7.051, 7.051, 2.0], [7.051, 9.871, 2.0], [9.871, 1.41, 2.0], [9.871, 4.23, 2.0], [9.871, 7.051, 2.0], [9.871, 9.871, 2.0], [2.82, 2.82, 3.994], [2.82, 5.64, 3.994], [2.82, 8.461, 3.994], [2.82, 0.0, 3.994], [5.64, 2.82, 3.994], [5.64, 5.64, 3.994], [5.64, 8.461, 3.994], [5.64, 0.0, 3.994], [8.461, 2.82, 3.994], [8.461, 5.64, 3.994], [8.461, 8.461, 3.994], [8.461, 0.0, 3.994], [0.0, 2.82, 3.994], [0.0, 5.64, 3.994], [0.0, 8.461, 3.994], [0.0, 0.0, 3.994], [4.184, 4.251, 6.053], [4.206, 7.082, 6.069], [4.256, 9.887, 6.103], [4.233, 1.418, 6.086], [7.036, 4.232, 6.065], [7.023, 7.064, 6.072], [7.049, 9.875, 6.096], [7.064, 1.393, 6.098], [2.847, 8.505, 8.047], [5.656, -0.004, 8.184], [5.669, 8.456, 8.125], [8.504, 0.003, 8.093], [4.3, 8.995, 10.412], [7.093, 9.898, 10.197], [9.825, 4.251, 6.053], [9.846, 7.082, 6.069], [9.896, 9.887, 6.103], [9.873, 1.418, 6.086], [12.676, 4.232, 6.065], [12.664, 7.063, 6.072], [12.689, 9.875, 6.096], [12.704, 1.393, 6.098], [11.201, 5.634, 7.995], [8.487, 8.505, 8.047], [11.296, -0.004, 8.184], [11.31, 8.456, 8.125], [14.145, 0.003, 8.093], [11.268, 2.806, 7.978], [9.94, 8.995, 10.412], [10.574, 5.916, 10.551], [12.733, 9.898, 10.197], [9.518, 7.286, 11.063], [2.858, 2.847, 8.116], [2.116, 7.277, 10.375], [1.502, 1.461, 10.144], [2.113, 4.406, 10.472], [1.107, 5.886, 11.067], [0.999, 3.064, 11.017], [3.877, 7.286, 11.063], [14.041, 5.683, 8.066], [8.401, 5.683, 8.066], [8.498, 2.847, 8.116], [7.757, 7.277, 10.375], [7.142, 1.461, 10.144], [9.72, 0.388, 10.513], [10.466, 2.941, 10.556], [9.563, 4.449, 11.085], [5.561, 5.634, 7.995], [5.628, 2.806, 7.978], [4.934, 5.916, 10.551], [4.08, 0.388, 10.512], [4.825, 2.941, 10.556], [3.923, 4.449, 11.085], [7.753, 4.406, 10.472], [6.747, 5.886, 11.067], [6.64, 3.064, 11.017]], "held_atoms": [0, 1, 2, 3, 4, 5, 6, 7, 8, 9, 10, 11, 12, 13, 14, 15, 16, 17, 18, 19, 20, 21, 22, 23, 24, 25, 26, 27, 28, 29, 30, 31], "kicked_atoms": [78], "direction_of_the_kick": [0, 0, 1], "moves_of_over_0.2_Å_by_the_end_of_the_trial_at_11.14_eV": {"Al 61": [0.05, -0.13, 0.59], "Al 77": [-0.04, 0.29, 0.64], "O 78": [0.34, -0.15, 4.25], "Al 85": [-0.08, -0.06, 0.47]}}, "run_times": ["r²SCAN relaxation in VASP (88 atoms): 675 s on 32 vCPUs (AMD EPYC).", "single point in VASP (r²SCAN), 7 runs (87 to 88 atoms): 144 to 1,222 s each on 32 vCPUs (AMD EPYC).", "single points of a free atom or molecule in VASP, in several spin states (r²SCAN) (1 atoms): 37 s on 16 vCPUs (AMD EPYC).", "a leg of a r²SCAN trajectory in VASP, 9 runs (88 atoms): 1,817 to 9,591 s each on 32 vCPUs (AMD EPYC, Intel Xeon).", "single points in VASP (r²SCAN, r²SCAN+rVV10, PBEsol, RPBE), 2 runs (87 to 88 atoms): 348 to 360 s each on 32 vCPUs (AMD EPYC, Intel Xeon).", "single points of a free atom or molecule in VASP, in several spin states (r²SCAN, r²SCAN+rVV10, PBEsol, RPBE) (1 atoms): 45 s on 16 vCPUs (AMD EPYC).", "r²SCAN single point in VASP, with Bader's charges by critic2 (88 atoms): 209 s on 32 vCPUs (Intel Xeon)."]}